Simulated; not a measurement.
{"formula": "BaNiF4", "space_group": "Cmc2_1", "property": "the electronic and static permittivities, Born charges and optical vibrations at Γ", "method": {"name": "the dielectric response, starting from the crystal as relaxed in PBE0", "program": "our DFT code", "as_run": ["Our DFT code calculated the response to a field and the vibrations at Γ by perturbation theory in PBE0, for the relaxed crystal, in its magnetic order and averaged over that order's domains. The force constants come from a coarser k-mesh than usual, on which soft polar vibrations come out too soft."], "in_general": "Perturbation theory gives the electronic permittivity and, except in most magnets, the Born charges. Where it can't take the ground state's functional, another stands in. Harmonic vibrations give the ions' part. Against measurements, r²SCAN's electronic permittivity was typically 5% off (HSE06's 2%), at worst 31% high or 66% low, and the top frequency 3%. Across 120 crystals, r²SCAN's static permittivity was typically 4% off below 20, and 21% above. Our DFT code gives the electrons' response and force constants. A repeat uses VASP. Our own scripts take slopes where runs give only forces or Berry phases, impose symmetry and sum rules, find the modes, and apply Gonze and Lee's formulas."}, "caution": "Some of these results are doubtful; see the notes after them.", "structure": {"cell": {"a": 4.152, "b": 14.685, "c": 5.842}, "sites": [["Ba", "4a", 0, 0.1478, 0], ["Ni", "4a", 0, 0.4139, 0.0431], ["F", "4a", 0, 0.0808, 0.5522], ["F", "4a", 0, 0.3024, 0.235], ["F", "4a", 0, 0.337, 0.7686], ["F", "4a", 0, 0.4726, 0.3596]], "relaxed_in": "PBE0", "starting_structure": "a measured one from the Crystallography Open Database"}, "values": {"electronic_permittivity": null, "static_permittivity": null, "refractive_index": null, "birefringence": null, "lowest_optical_vibration_at_Γ_in_cm⁻¹": null, "highest_vibration_at_Γ_without_the_longitudinal_shift_in_cm⁻¹": null, "highest_vibration_at_Γ_with_the_longitudinal_shift_in_cm⁻¹": null}, "notes_on_the_results": {"notes": ["Our DFT code calculated the response to a field and the vibrations at Γ by perturbation theory in PBE0, for the relaxed crystal, in its magnetic order and averaged over that order's domains. The force constants come from a coarser k-mesh than usual, on which soft polar vibrations come out too soft.", "This tool's values are printed only as calculated, and are too unsure to count as results. It has a soft vibration that may be polar, which may need a finer k-mesh than is used for a cell of this size.", "Electronic permittivity ε∞, with the ions held: 2.42 along a, 2.29 along b and 2.38 along c, with a mean of 2.36. Well below the gap and above the vibrations, the mean gives a refractive index of 1.536, and the birefringence is 0.042.", "Born charges in e, as means over directions: Ba +2.64 (principal values +2.31, +2.78 and +2.85), Ni +2.13, F1 −1.18 (principal values −1.75, −1.04 and −0.76), F2 −1.22, F3 −1.21 (principal values −1.47, −1.22 and −0.94), F4 −1.16 (principal values −1.62, −0.93 and −0.92). For a shift and a field along c they are +2.67, +2.21, −1.01, −1.18, −1.42 and −1.27.", "The static permittivity is too unsure to count as a result. It rests on a soft polar vibration, at about 46 cm⁻¹, which may need a finer k-mesh than this calculation has. As calculated, the static permittivity would be 8.03 along a, 17.3 along b and 8.18 along c, with a mean of 11.2. The polar vibrations' mean frequency, weighted by what each adds and taken over inverse squares, is only roughly 66 cm⁻¹.", "Optical vibrations at Γ, without the longitudinal shift, run from 46 to 489 cm⁻¹, and number 33. The lowest one's kinetic energy is 58% Ba and 32% F, and the highest one's 96% F. With the field that a long polar wave brings, the highest frequency in any direction is 507 cm⁻¹, and that vibration's kinetic energy is 83% F and 16% Ni."], "on_the_method": {"caveats": ["This tool's values are printed only as calculated, and are too unsure to count as results. It has a soft vibration that may be polar, which may need a finer k-mesh than is used for a cell of this size.", "The static permittivity is too unsure to count as a result. It rests on a soft polar vibration, at about 46 cm⁻¹, which may need a finer k-mesh than this calculation has."]}}, "run_times": {"this_calculation": ["Our DFT code, PBE0 DFPT Γ-point phonons with their ground state (24 atoms, 12 k-points, spin-polarised): 90 min on 32 vCPUs (AMD EPYC).", "Our DFT code, PBE0 single point (24 atoms, 8 k-points, spin-polarised): 29 s on 16 vCPUs (AMD EPYC).", "Our DFT code, PBE0 DFPT permittivity and Born charges with their ground state (24 atoms, 8 k-points, spin-polarised): 9.0 min on 32 vCPUs (Intel Xeon).", "Together these used 53 vCPU-hours."]}}